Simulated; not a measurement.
{"formula": "BaAgAu2", "space_group": "R-3m", "property": "Bader charges", "method": {"name": "r²SCAN, with Bader's analysis of the density", "program": "our DFT code", "known_error": "In our tests on over 100 crystals, our DFT code's and VASP's mean charges of an element differed by 0.01 e in the median, and by about 0.3 e at most, in perchlorates, where our DFT code's match a calculation with all the electrons."}, "notes": ["A Bader charge is not an oxidation state: in a salt it's usually smaller, and in an alloy it also counts how the atoms share the space.", "Our own script averages the atoms' charges, and gives any maximum of the density on a bond between two like atoms of a non-metal or metalloid to those atoms.", "Electrons between the atoms, as in an electride, count as an atom's unless the density has a maximum there.", "The values leave out spin–orbit coupling."], "structure": {"cell": {"a": 4.746, "c": 16.275}, "sites": [["Ba", "3a", 0, 0, 0], ["Ag", "3b", 0, 0, 0.5], ["Au", "6c", 0, 0, 0.206]], "relaxed_in": "r²SCAN", "starting_structure": "a calculated one from the Alexandria database"}, "values": {"mean_charges_e": {"Ba": 1.37, "Ag": 0.0, "Au": -0.69}, "mean_basin_volumes_Å3": {"Ba": 27.5, "Ag": 22.1, "Au": 28.1}}, "ground_state": {"method": "r²SCAN", "program": "our DFT code", "energy_above_hull_meV_per_atom": 62, "magnetic_order": "none"}, "run_times": {"this_property": ["Our DFT code, r²SCAN single point with Bader charges (4 atoms, 1,960 k-points): 22 s on 4 vCPUs (AMD EPYC)."]}}